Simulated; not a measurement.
{"formula": "CaPtZnGa2", "space_group": "Imm2", "property": "relaxed structure and formation energy", "method": {"name": "r²SCAN", "program": "our DFT code", "known_error": "On alloys and other crystals with few anions or none in our tests, it missed measured formation enthalpies by 0.05 eV per atom and volumes by 1.5% on average. Its competing phases and elements may have used any of our builds. Put on one zero, their energies agreed within 0.13 meV per atom in nine of ten, but about one magnetic run in fifty ended in another state."}, "notes": ["A learned potential took the relaxation's first steps, and DFT finished it. No distortion of lower symmetry was looked for, except any that an order of spins or orbitals brings, so the crystal may be unstable against one.", "The values with spin–orbit coupling rest on a further run, with no atom moved. All the others leave it out. In our tests on six compounds, our DFT code and VASP differed by 0.01 eV per atom on average in the coupling's effect on the formation energy.", "The hull is built from a list of measured and predicted phases of these elements, in the same method. Most of those were relaxed by a learned potential and then loosely by DFT, which in a few left the potential's cell as it was.", "In our tests the cohesive energies of 22 transition metals missed by 0.4 eV per atom on average, and a compound carries its elements' errors in proportion.", "The states at the Fermi level are averaged over about 0.1 eV.", "A label such as Ga1 counts that element's sites, in the structure's order.", "The formation energy is relative to fcc Ca, fcc Pt, hcp Zn and α-Ga.", "Our list of phases has no other structure of this formula, so none was compared."], "values": {"formation_energy_eV_per_atom": -0.663, "energy_above_hull_meV_per_atom": 44, "cohesive_energy_eV_per_atom": 3.65, "band_gap_eV": 0.0, "states_at_fermi_level_per_eV_per_atom": 0.44, "unenhanced_sommerfeld_coefficient_mJ_per_K2_per_mol_of_atoms": 1.03, "density_g_per_cm3": 7.68, "volume_Å3_per_atom": 19.04, "magnetic_order": "none", "formation_energy_with_spin_orbit_eV_per_atom": -0.648, "band_gap_with_spin_orbit_eV": 0.0, "states_at_fermi_level_with_spin_orbit_per_eV_per_atom": 0.44, "dimensions_of_bonding": 3, "is_polar": true, "nearest_neighbours_Å": {"Pt–Ga": 2.45, "Pt–Zn": 2.56, "Ca–Pt": 3.2}, "neighbours": {"Ca": "4 Pt at 3.20 Å, 8 Ga (4 at 3.21, 2 at 3.38 and 2 at 3.48 Å) and 4 Zn (2 at 3.39 and 2 at 3.47 Å)", "Pt": "3 Ga (1 at 2.45 and 2 at 2.53 Å), 2 Zn at 2.56 Å and 4 Ca at 3.20 Å", "Zn": "2 Pt at 2.56 Å, 6 Ga (2 at 2.58 and 4 at 2.96 Å) and 4 Ca (2 at 3.39 and 2 at 3.47 Å) [distorted cuboctahedron]", "Ga1": "1 Pt at 2.45 Å, 2 Zn at 2.58 Å, 2 Ga at 2.61 Å and 4 Ca at 3.21 Å", "Ga2": "2 Pt at 2.53 Å, 2 Ga at 2.61 Å, 4 Zn at 2.96 Å and 4 Ca (2 at 3.38 and 2 at 3.48 Å) [distorted cuboctahedron]"}, "lowest_mixture_of_other_formulas": [{"formula": "CaPtGa2", "space_group": "Cmcm", "share_of_atoms": 0.475, "formation_energy_eV_per_atom": -0.853, "structure_is_by_analogy": true}, {"formula": "Ca2Pt3Ga5", "space_group": "Ibam", "share_of_atoms": 0.271, "formation_energy_eV_per_atom": -0.875, "structure_is_by_analogy": true}, {"formula": "Ca4Zn51", "space_group": "R-3", "share_of_atoms": 0.186, "formation_energy_eV_per_atom": -0.196, "structure_is_from": "the Materials Project"}, {"formula": "CaZn2Ga2", "space_group": "I4/mmm", "share_of_atoms": 0.068, "formation_energy_eV_per_atom": -0.409, "structure_is_from": "Alexandria"}], "energy_above_that_mixture_meV_per_atom": 44}, "structure": {"cell": {"a": 4.206, "b": 4.161, "c": 10.877}, "sites": [["Ca", "2a", 0, 0, 0], ["Pt", "2a", 0, 0, 0.3883], ["Zn", "2b", 0, 0.5, 0.7542], ["Ga", "2a", 0, 0, 0.6134], ["Ga", "2b", 0, 0.5, 0.2562]], "relaxed_in": "r²SCAN", "before_relaxation": {"source": "a calculated one from the Alexandria database", "space_group": "Imm2", "cell": {"a": 4.21, "b": 4.223, "c": 11.05}, "sites": [["Ca", "2a", 0, 0, 0], ["Pt", "2a", 0, 0, 0.3896], ["Zn", "2b", 0, 0.5, 0.7525], ["Ga", "2a", 0, 0, 0.613], ["Ga", "2b", 0, 0.5, 0.2594]]}}, "notes_on_the_results": {"notes": ["No lower state came from starting with parallel spins."]}, "run_times": {"relaxation_and_ground_state": ["The learned potential PET-MAD, first guess at the structure, which DFT may not use (5 atoms): 9 s on 4 vCPUs (AMD EPYC).", "Our DFT code, r²SCAN single point, 5 runs (5 atoms): from 8 s (120 k-points, spin-polarised) to 15 s (864 k-points) on 4 vCPUs (AMD EPYC), summing to 60 s.", "Our DFT code, r²SCAN relaxation (5 atoms, 432 k-points, 6 steps): 20 s on 4 vCPUs (AMD EPYC).", "Our DFT code, r²SCAN single point with band energies (5 atoms, 480 k-points, bands at 331 k-points): 23 s on 4 vCPUs (AMD EPYC).", "Our DFT code, r²SCAN single point with density of states (5 atoms, 243 k-points, 1,944-point k-mesh for the density of states): 21 s on 4 vCPUs (AMD EPYC).", "Our DFT code, r²SCAN+SOC single point with density of states (5 atoms, 243 k-points, 1,944-point k-mesh for the density of states): 19 s on 16 vCPUs (AMD EPYC).", "Together these used 14 vCPU-minutes."]}}